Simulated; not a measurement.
{"formula": "TiVCo", "space_group": "Amm2", "property": "relaxed structure and formation energy", "method": {"name": "r²SCAN", "program": "dft", "known_error": "On alloys and other crystals with few anions or none in our tests, it missed measured formation enthalpies by 0.05 eV per atom and volumes by 1.5% on average. Its competing phases and elements may have used any of our builds. Put on one zero, their energies agreed within 0.13 meV per atom in nine of ten, but about one magnetic run in fifty ended in another state."}, "notes": ["A learned potential took the relaxation's first steps, and DFT finished it. No distortion of lower symmetry was looked for, except any that an order of spins or orbitals brings, so the crystal may be unstable against one.", "The hull is built from a list of measured and predicted phases of these elements, in the same method. Most of those were relaxed by a learned potential and then loosely by DFT, which in a few left the potential's cell as it was.", "In our tests the cohesive energies of 22 transition metals missed by 0.4 eV per atom on average, and a compound carries its elements' errors in proportion.", "The states at the Fermi level are averaged over about 0.1 eV.", "A label such as Ti1 counts that element's sites, in the structure's order.", "The formation energy is relative to ω-Ti (lower in r²SCAN than its usual form), bcc V and ferromagnetic fcc Co (lower in r²SCAN than its usual form).", "Our list of phases has no other structure of this formula, so none was compared.", "r²SCAN puts the magnetic metals Cr, Fe and Co too low in energy beside many of their compounds, so one that has been made can seem unstable, most of all where that element is among its competing phases. In our tests, the formation energies of CoSb, Co₂P, Zr₂Co, HfCo₂, FeGe, FeSi and Cr₃Si lay about 0.1 to 0.2 eV per atom above measured ones, but those of Pt's alloys with Cr or Fe (CrPt₃, FePt, FePt₃ and Fe₃Pt) lay about as far below."], "structure": {"cell": {"a": 7.747, "b": 4.876, "c": 8.414}, "sites": [["Ti", "4c", 0.1946, 0, 0], ["Ti", "4c", 0.3228, 0, 0.3289], ["V", "4c", 0.2652, 0, 0.6618], ["V", "4d", 0, 0.2429, 0.2604], ["Co", "2a", 0, 0, 0.5034], ["Co", "2b", 0.5, 0, 0.8388], ["Co", "4e", 0.5, 0.24, 0.0785]], "relaxed_in": "r²SCAN", "before_relaxation": {"source": "a guess, made by putting other elements into a known structure and scaling its cell", "space_group": "Amm2", "cell": {"a": 7.666, "b": 4.861, "c": 8.414}, "sites": [["Ti", "4c", 0.1967, 0, 0], ["Ti", "4c", 0.322, 0, 0.331], ["V", "4c", 0.2622, 0, 0.6634], ["V", "4d", 0, 0.2483, 0.2559], ["Co", "2a", 0, 0, 0.5006], ["Co", "2b", 0.5, 0, 0.8388], ["Co", "4e", 0.5, 0.2461, 0.0813]]}}, "values": {"formation_energy_eV_per_atom": -0.181, "energy_above_hull_meV_per_atom": 91, "cohesive_energy_eV_per_atom": 4.88, "band_gap_eV": 0.0, "states_at_fermi_level_per_eV_per_atom": 0.79, "unenhanced_sommerfeld_coefficient_mJ_per_K2_per_mol_of_atoms": 1.86, "density_g_per_cm3": 6.59, "volume_Å3_per_atom": 13.24, "magnetic_order": "none", "dimensions_of_bonding": 3, "is_polar": true, "nearest_neighbours_Å": {"Co–Co": 2.33, "V–Co": 2.33, "Ti–Co": 2.72, "Ti–Ti": 2.74}, "neighbours": {"Ti1": "5 Co (2 at 2.72, 1 at 2.73 and 2 at 2.87 Å), 7 V at 2.81 to 2.91 Å and 4 Ti (1 at 2.94, 2 at 3.00 and 1 at 3.02 Å)", "Ti2": "4 Ti (1 at 2.74, 1 at 2.94 and 2 at 3.00 Å), 7 Co at 2.77 to 2.90 Å and 5 V (2 at 2.83, 1 at 2.84 and 2 at 2.85 Å)", "V1": "4 Co (2 at 2.33, 1 at 2.35 and 1 at 2.45 Å), 2 V at 2.55 Å and 6 Ti (1 at 2.84, 4 at 2.85 and 1 at 2.90 Å) [icosahedron]", "V2": "2 Co at 2.36 and 2.50 Å, 4 V (1 at 2.37, 1 at 2.51 and 2 at 2.55 Å) and 6 Ti (2 at 2.81, 2 at 2.83 and 2 at 2.91 Å) [icosahedron]", "Co1": "6 V (2 at 2.36, 2 at 2.45 and 2 at 2.50 Å) and 6 Ti (4 at 2.87 and 2 at 2.90 Å) [icosahedron]", "Co2 and Co3": "4 Co at 2.33 to 2.54 Å, 2 V at 2.33 to 2.35 Å and 6 Ti at 2.72 to 2.81 Å [icosahedron]"}, "lowest_mixture_of_other_formulas": [{"formula": "TiCo", "space_group": "Pm-3m", "share_of_atoms": 0.667, "formation_energy_eV_per_atom": -0.408, "structure_is_from": "the Materials Project"}, {"formula": "V", "share_of_atoms": 0.333}], "energy_above_that_mixture_meV_per_atom": 91}, "notes_on_the_results": {"notes": ["No lower state came from starting with parallel or opposed spins."]}, "run_times": {"relaxation_and_ground_state": ["The learned potential PET-OMat, first guess at the structure, which DFT may not use (12 atoms): 12 s on 4 vCPUs (Intel Xeon).", "r²SCAN single point, 7 runs (12 atoms): from 14 s (216 k-points, light settings) to 66 s (75 k-points, spin-polarised) on 4 vCPUs (Intel Xeon), summing to 5.3 min.", "r²SCAN single point, 5 runs: from 17 s (12 atoms, 600 k-points) to 54 s (24 atoms, 108 k-points, spin-polarised, light settings) on 16 vCPUs (Intel Xeon), summing to 3.4 min.", "r²SCAN relaxation (12 atoms, 256 k-points, 5 steps): 23 s on 16 vCPUs (Intel Xeon).", "r²SCAN single point with band energies (12 atoms, 288 k-points, bands at 244 k-points): 38 s on 16 vCPUs (Intel Xeon).", "Together these used 93 vCPU-minutes."]}}